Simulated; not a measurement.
{"formula": "NaWF6", "space_group": "P-1", "property": "effective masses", "method": {"name": "r²SCAN+U+rVV10 without spin–orbit coupling or phonons, as the bare bands' conductivity masses, averaged over each edge's carriers at 300 K", "program": "The DFT code and BoltzTraP2 26.3.1"}, "notes": ["A carrier's mass is the harmonic mean over directions.", "The distance to the next band is the least at one k-point, among the states within 0.1 eV of the edge.", "Spin–orbit coupling on its heavy atoms can change the masses markedly.", "The moments are held in their order, which a real crystal may have lost at 300 K. Another order, even of nearly the same energy, can halve or double a heavy mass.", "Values are capped at 50 mₑ. A heavier mass is only rough, and the interpolation's noise can make it far too light.", "These masses can depend strongly on the U, and with the same U two codes differed by a quarter in one of our tests. Real carriers in such a crystal may hop as small polarons, which are left out.", "The remaining notes are on the crystal's structure and ground state.", "The magnetic orders were compared without spin–orbit coupling, which is strong on W, and can change which is lowest.", "r²SCAN+U+rVV10 can choose the wrong magnetic order, or give one to a crystal that really has none.", "A U can give moments to a compound with one d electron that really has none, as it does the metal SrVO₃, and VO₂, whose ions really pair.", "With a U, an order of the d orbitals can distort a crystal far more than it really does."], "caution": "Some of these results are doubtful; see the notes after them.", "values": {"electron_mass_mₑ": 36, "electron_masses_by_direction_mₑ": {"at 17° from c": 23, "at 23° from [111]": 27, "at 7° from [1−10]": "over 50"}, "electron_mass_within_layers_mₑ": 25, "electron_density_of_states_mass_mₑ": 20, "effective_density_of_conduction_states_at_300_K_per_cm3": 2.3e+21, "distance_to_the_next_conduction_band_of_its_spin_eV": 0.0, "hole_mass_mₑ": 49, "hole_masses_by_direction_mₑ": {"along [111]": 27, "along [11−1]": "over 50", "at 8° from [1−10]": "over 50"}, "hole_mass_within_layers_mₑ": 37, "hole_density_of_states_mass_mₑ": 26, "effective_density_of_valence_states_at_300_K_per_cm3": 3.3e+21, "distance_to_the_next_valence_band_of_its_spin_eV": "over 3"}, "structure": {"cell": {"a": 4.664, "b": 5.037, "c": 5.281, "alpha": 100.89, "beta": 90.16, "gamma": 113.22}, "sites": [["Na", "1a", 0, 0, 0], ["W", "1h", 0.5, 0.5, 0.5], ["F", "2i", 0.1589, 0.4616, 0.2742], ["F", "2i", 0.2377, 0.2437, 0.698], ["F", "2i", 0.4778, 0.1532, 0.2621]], "relaxed_in": "r²SCAN+U+rVV10 (U = 3 eV on W)", "starting_structure": "a calculated one from the Alexandria database"}, "ground_state": {"method": "r²SCAN+U+rVV10", "program": "dft", "energy_above_hull_meV_per_atom": 0, "magnetic_order": "antiferromagnetic"}, "notes_on_the_results": {"notes": ["Electrons: 22.8 mₑ at 17° from c, 26.9 at 23° from [111] and 540 at 7° from [1−10], with a harmonic mean of 36.2. Within the layers the mass runs from 22.8 mₑ at 17° from c to 26.9 at 23° from [111], with a harmonic mean of 24.7. Their density-of-states mass, with all bands and valleys, is 20.2 mₑ. At the edge's own wavevector, the next band of its spin lies 0.15 eV higher. Among the states within 0.1 eV of the edge, that vertical distance falls to zero.", "Holes: 27.1 mₑ along [111], 57 along [11−1] and 160 at 8° from [1−10], with a harmonic mean of 49.5. Within the layers the mass runs from 27.1 mₑ along [111] to 57 along [11−1], with a harmonic mean of 36.8, or 35.2 with the heavier counted as 50. Their density-of-states mass, with all bands and valleys, is 25.6 mₑ. At the edge's own wavevector, the next band of its spin lies 3.66 eV lower. Among the states within 0.1 eV of the edge, that vertical distance falls to about 3.50 eV.", "The magnetic cell is twice as large as the crystal's primitive cell. That folds the bands, so the next band can be the same one, brought from another wavevector.", "The remaining notes are on the crystal's structure and ground state.", "The crystal's relaxation began in space group C2/m with 8 atoms in the primitive cell, and didn't keep that symmetry.", "The gap in r²SCAN+U+rVV10 may be too narrow, but a U on Mo or W can also open a gap in a crystal that is really a metal."], "on_the_method": {"known_error": "We have no test on magnets or on bands as narrow as its electrons' and holes', whose masses depend strongly on the functional and the U, and whose real carriers often hop as small polarons."}}, "run_times": {"this_property": ["r²SCAN+U+rVV10 single point with band energies, 5 runs (16 atoms, 168 k-points, spin-polarised): from 12 s (bands at 126 k-points) to 1.9 min (bands at 320 k-points) on 16 vCPUs, summing to 4.0 min.", "BoltzTraP2, band interpolation and Boltzmann transport (16 atoms, 8 bands, 208 irreducible k-points): 5 s on 4 vCPUs (AMD EPYC).", "Together these used 65 vCPU-minutes."]}}